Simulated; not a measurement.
{"material": "amorphous SiO₂/largely crystalline HfO₂ with an oxide layer of 75% Ga and 25% La", "family": "dipole layers between amorphous silica and largely crystalline hafnia", "design": {"dopant": "Ga", "codopant": "La", "share": 25}, "added_cations_1e14_per_cm2": {"Ga": 5.44, "La": 1.81}, "method": "Learned potentials made this structure. NEP89 quenched the two films, and PET-MAD relaxed them, and then, with every mass set to 25 u, melted the middle of the stack at 5000 K, held it at 3200 K for 4.5 ps, cooled it to 1400 K in 9 ps and then to 100 K, and relaxed it. r²SCAN at 500 eV (PAW, Γ point, dipole correction) then relaxed it for up to 12 steps, towards 0.12 eV/Å. Atoms tagged 0 stayed where the potentials put them, and those tagged 2 moved as one body. The undoped stacks' and crystalline oxides' values were calculated beforehand in the DFT code, with the same PAW files. A threshold shift is the vacuum step of a blank, which is the same stack with a layer of HfO₂, less this stack's.", "check_against_measurements": "This method missed its check: for six elements, differences between mean shifts were 0.32 V off, where 0.25 was allowed and predicting no change gives 0.44. That supports a large change's direction, and not its size. The other quantities are unchecked. No measured shift was compared for Ga.", "limits": "There is no silicon channel, gate metal or fixed charge, and the layer was put at the interface by hand. The potentials have no explicit long-range electrostatics. PET-MAD's energies favour large dipoles more than r²SCAN's do, so it probably exaggerates differences between layers. The slab's free faces can set its gap. The melt's height is fixed by an assumed volume for each oxide, which the added thickness mostly repeats.", "note": "This is one small glass. Its step scatters from glass to glass by 0.6 to 1.2 V, depending on the layer, so only the mean of many is a prediction. A state's shares are as the DFT code divides it among the atoms, and another division would give other shares.", "zero_of_the_shifts": "The blank only adds HfO₂ to HfO₂, which should shift nothing, yet its vacuum step lies 0.26 ± 0.05 V from that of the stack with no layer, for an unknown cause. So the zero of these shifts is unsure by about that much, and those from the blank were mostly more negative than the measured ones. This layer's mean shift is negative from the blank and positive from the stack with no layer, so the calculation doesn't show which way it moves a threshold.", "threshold_shift_of_all_cells_V": {"mean": -0.151, "standard_error": 0.07, "cells": 128, "mean_from_the_stack_with_no_layer": 0.114}, "r2SCAN": {"vacuum_step_hafnia_less_silica_eV": -1.351, "slab_gap_eV": 4.1, "highest_filled_state_shares": {"O": 0.95, "Si": 0.0, "Hf": 0.05, "Ga": 0.0, "La": 0.0}, "lowest_empty_state_shares": {"O": 0.55, "Si": 0.04, "Hf": 0.12, "Ga": 0.27, "La": 0.02}, "threshold_shift_V": -0.325, "largest_force_left_eV_per_angstrom": 0.282, "dopants": {"Ga": {"effective_coordination_number": 4.03, "oxygen_bond_angstrom": 1.862, "share_of_its_oxygens_on_Si": 0.4, "share_of_its_oxygens_on_Hf": 0.55}, "La": {"effective_coordination_number": 5.13, "oxygen_bond_angstrom": 2.37, "share_of_its_oxygens_on_Si": 0.0, "share_of_its_oxygens_on_Hf": 0.91}}, "Si_O_Si_bridges": 42, "oxygens_on_one_Si": 12, "O_O_bonds": 0}, "structure_from_the_learned_potentials": {"cell_angstrom": [10.5, 10.5, 29.0], "elements": "O O O O Si O O Si Si Si O O Si O O O O Si Si O O O O O Si Si O Si O O O O O Si Si Si O Si Si Si Si O O O O O O Si O O O O O O O O O O Si Si Si O O Si O O Si O O O Si O O O Hf O O Hf O O O Hf O O Hf O Hf Hf O O O O Hf Hf Hf O O O Hf Hf O O O O O O O Hf Hf Hf Hf O O Hf Hf O O O O Hf O O Hf Hf O Hf O Hf O O O Hf O O O O O O Hf O O O O O Ga Ga O O O O O Ga O Ga O Ga La O La O Ga O O O", "tags": "01001011111001110110111010011010100000000111001001101010000100000110111021211212122221222112111221122222221111111222111112112112121212122222121111111111111111111111", "positions_angstrom": [[6.782, 2.084, 7.56], [8.17, 8.524, 14.57], [2.41, 1.189, 8.357], [6.141, 0.869, 5.32], [1.996, 9.63, 15.003], [6.708, 7.78, 6.588], [3.548, 7.31, 12.298], [10.435, 1.614, 11.393], [9.427, 6.3, 9.184], [4.0, 8.053, 13.632], [5.545, 8.896, 16.572], [4.824, 8.987, 5.441], [7.979, 6.825, 7.006], [5.044, 2.416, 12.092], [4.447, 5.912, 10.291], [0.068, 3.195, 11.614], [10.348, 5.186, 8.242], [2.403, 0.436, 9.802], [7.151, 7.67, 13.639], [9.706, 1.882, 7.962], [1.313, 0.966, 10.864], [9.514, 5.537, 12.779], [7.825, 7.491, 12.136], [5.014, 4.557, 7.757], [4.776, 2.053, 10.534], [10.426, 5.354, 6.626], [1.465, 5.712, 6.174], [8.868, 6.425, 11.504], [2.147, 9.379, 9.395], [2.702, 5.34, 8.452], [8.327, 5.544, 10.211], [10.083, 3.88, 6.07], [9.984, 1.011, 12.851], [9.359, 0.531, 8.797], [7.016, 2.098, 5.947], [4.957, 0.007, 6.048], [5.346, 5.989, 5.498], [6.513, 0.741, 8.417], [1.21, 9.049, 8.08], [5.143, 7.518, 6.108], [9.977, 2.309, 6.416], [5.62, 8.276, 13.623], [0.257, 2.849, 14.815], [0.88, 8.397, 15.104], [9.336, 6.486, 6.131], [7.905, 10.429, 8.435], [3.787, 0.768, 10.52], [2.366, 6.455, 7.325], [0.948, 1.643, 6.081], [3.099, 9.396, 13.825], [6.095, 1.376, 9.852], [7.331, 5.355, 7.196], [1.162, 0.491, 14.774], [8.602, 1.874, 5.607], [4.168, 3.388, 9.802], [1.222, 7.476, 7.87], [6.362, 3.542, 5.547], [3.753, 7.246, 6.971], [2.174, 0.802, 6.761], [3.596, 5.8, 11.7], [5.979, 4.816, 6.477], [10.334, 9.829, 8.356], [5.356, 10.391, 7.646], [4.13, 4.898, 9.073], [1.809, 9.721, 6.733], [2.107, 5.258, 11.455], [4.64, 3.373, 13.338], [3.577, 0.885, 5.94], [9.344, 1.032, 10.338], [4.413, 4.881, 12.761], [10.316, 1.318, 14.383], [8.545, 7.534, 8.326], [7.644, 5.552, 21.853], [2.34, 1.609, 19.908], [2.392, 6.671, 22.15], [2.243, 6.904, 20.063], [2.137, 9.479, 19.386], [9.394, 1.419, 22.151], [8.194, 9.79, 17.064], [7.642, 8.078, 21.661], [5.501, 2.848, 17.348], [4.142, 4.087, 23.25], [4.134, 2.83, 21.667], [5.893, 8.043, 23.613], [2.392, 1.422, 22.151], [9.288, 1.587, 20.057], [5.894, 6.669, 22.145], [4.142, 9.336, 23.248], [2.395, 5.237, 23.68], [6.697, 9.742, 19.194], [3.264, 2.911, 14.109], [0.64, 8.077, 21.664], [9.303, 0.226, 18.422], [1.41, 6.447, 15.574], [4.111, 2.622, 19.081], [5.896, 5.235, 23.674], [0.641, 2.828, 21.669], [6.113, 6.964, 19.852], [9.29, 8.379, 16.222], [5.894, 1.42, 22.15], [9.394, 2.792, 23.622], [2.39, 8.044, 23.619], [5.893, 10.484, 23.676], [2.394, 10.486, 23.678], [4.142, 0.305, 21.858], [7.642, 2.827, 21.666], [7.48, 4.725, 18.582], [2.195, 0.403, 17.957], [7.713, 2.949, 19.568], [0.582, 2.838, 19.495], [7.787, 8.182, 19.539], [4.465, 4.669, 19.06], [2.541, 5.069, 16.547], [0.643, 9.333, 23.249], [7.644, 9.332, 23.247], [9.394, 10.482, 23.678], [2.712, 2.326, 17.188], [4.214, 0.587, 18.408], [2.749, 9.791, 16.402], [2.088, 3.328, 15.588], [9.831, 6.313, 15.68], [7.644, 0.303, 21.86], [2.704, 5.689, 18.562], [9.434, 5.499, 18.296], [9.392, 8.041, 23.616], [0.654, 8.156, 19.456], [0.161, 9.288, 17.62], [7.645, 4.086, 23.246], [5.909, 2.087, 19.969], [9.392, 5.235, 23.676], [5.796, 5.733, 16.663], [0.644, 4.084, 23.253], [1.363, 5.074, 14.203], [5.892, 2.795, 23.618], [8.39, 7.251, 17.719], [0.644, 0.301, 21.858], [0.645, 5.55, 21.86], [2.392, 2.794, 23.623], [9.395, 6.669, 22.147], [4.134, 8.08, 21.664], [9.454, 9.346, 19.873], [4.142, 5.554, 21.859], [8.096, 4.045, 15.728], [5.8, 3.313, 14.439], [8.661, 5.379, 14.559], [9.241, 2.751, 16.432], [3.537, 7.15, 14.968], [0.822, 6.615, 17.863], [9.506, 6.768, 19.963], [3.96, 7.152, 17.958], [9.524, 4.123, 19.807], [0.759, 4.627, 12.46], [7.074, 6.167, 14.231], [5.88, 5.665, 18.533], [9.097, 1.161, 15.424], [6.173, 3.994, 16.065], [4.442, 8.927, 19.454], [10.407, 3.866, 17.412], [6.122, 0.462, 16.89], [0.392, 1.378, 18.015], [4.832, 7.298, 16.335], [2.109, 4.036, 19.412], [10.096, 7.028, 10.536], [8.142, 1.941, 17.821]]}, "structure_after_r2SCAN": {"cell_angstrom": [10.5, 10.5, 29.0], "elements": "O O O O Si O O Si Si Si O O Si O O O O Si Si O O O O O Si Si O Si O O O O O Si Si Si O Si Si Si Si O O O O O O Si O O O O O O O O O O Si Si Si O O Si O O Si O O O Si O O O Hf O O Hf O O O Hf O O Hf O Hf Hf O O O O Hf Hf Hf O O O Hf Hf O O O O O O O Hf Hf Hf Hf O O Hf Hf O O O O Hf O O Hf Hf O Hf O Hf O O O Hf O O O O O O Hf O O O O O Ga Ga O O O O O Ga O Ga O Ga La O La O Ga O O O", "tags": "01001011111001110110111010011010100000000111001001101010000100000110111021211212122221222112111221122222221111111222111112112112121212122222121111111111111111111111", "positions_angstrom": [[6.782, 2.084, 7.56], [8.571, 8.877, 14.452], [2.41, 1.189, 8.357], [6.141, 0.869, 5.32], [2.525, 9.815, 14.552], [6.708, 7.78, 6.588], [3.964, 7.383, 12.135], [10.465, 1.678, 11.346], [9.515, 6.352, 9.137], [4.522, 8.178, 13.392], [6.102, 9.019, 16.233], [4.824, 8.987, 5.441], [7.979, 6.825, 7.006], [5.188, 2.434, 12.041], [4.661, 5.928, 10.175], [0.314, 3.244, 11.528], [10.348, 5.186, 8.242], [2.408, 0.429, 9.8], [7.658, 7.934, 13.502], [9.706, 1.882, 7.962], [1.27, 0.877, 10.842], [9.947, 5.683, 12.67], [8.391, 7.778, 12.049], [5.014, 4.557, 7.757], [4.786, 2.068, 10.522], [10.426, 5.354, 6.626], [1.465, 5.712, 6.174], [9.263, 6.572, 11.441], [2.181, 9.372, 9.371], [2.702, 5.34, 8.452], [8.524, 5.658, 10.289], [10.083, 3.88, 6.07], [9.911, 1.194, 12.816], [9.359, 0.531, 8.797], [7.016, 2.098, 5.947], [4.957, 0.007, 6.048], [5.346, 5.989, 5.498], [6.513, 0.741, 8.417], [1.21, 9.049, 8.08], [5.143, 7.518, 6.108], [9.977, 2.309, 6.416], [6.119, 8.438, 13.338], [0.652, 2.739, 14.72], [1.52, 8.524, 14.782], [9.336, 6.486, 6.131], [7.905, 10.429, 8.435], [3.761, 0.813, 10.553], [2.366, 6.455, 7.325], [0.948, 1.643, 6.081], [3.699, 9.556, 13.472], [6.081, 1.362, 9.838], [7.331, 5.355, 7.196], [1.607, 0.486, 13.956], [8.602, 1.874, 5.607], [4.148, 3.398, 9.815], [1.222, 7.476, 7.87], [6.362, 3.542, 5.547], [3.753, 7.246, 6.971], [2.174, 0.802, 6.761], [3.928, 5.851, 11.638], [5.979, 4.816, 6.477], [10.334, 9.829, 8.356], [5.356, 10.391, 7.646], [4.13, 4.898, 9.073], [1.809, 9.721, 6.733], [2.43, 5.316, 11.451], [4.964, 3.449, 13.274], [3.577, 0.885, 5.94], [9.339, 1.117, 10.313], [4.785, 4.961, 12.687], [10.706, 1.22, 14.209], [8.545, 7.534, 8.326], [8.389, 5.712, 21.558], [3.114, 1.866, 19.634], [3.138, 6.831, 21.855], [3.001, 7.189, 19.735], [2.707, 9.755, 18.998], [10.14, 1.579, 21.856], [8.662, 9.765, 17.296], [8.387, 8.238, 21.366], [6.26, 2.917, 17.152], [4.888, 4.247, 22.955], [4.879, 2.991, 21.372], [6.638, 8.204, 23.318], [3.137, 1.582, 21.856], [10.057, 1.743, 19.742], [6.64, 6.83, 21.85], [4.887, 9.496, 22.953], [3.14, 5.397, 23.385], [7.079, 9.866, 19.233], [3.624, 3.053, 14.115], [1.385, 8.237, 21.369], [10.088, 0.426, 18.09], [1.925, 6.63, 15.382], [4.943, 2.742, 18.851], [6.641, 5.396, 23.379], [1.386, 2.988, 21.374], [6.836, 7.09, 19.582], [9.762, 8.582, 16.035], [6.639, 1.58, 21.855], [10.139, 2.952, 23.327], [3.135, 8.204, 23.324], [6.638, 10.644, 23.382], [3.139, 10.646, 23.383], [4.887, 0.465, 21.563], [8.387, 2.988, 21.371], [8.137, 4.862, 18.304], [2.962, 0.691, 17.644], [8.455, 3.107, 19.284], [1.34, 3.026, 19.258], [8.406, 8.483, 19.219], [5.108, 4.772, 18.789], [3.171, 5.29, 16.278], [1.388, 9.493, 22.954], [8.389, 9.492, 22.952], [10.139, 10.642, 23.383], [3.423, 2.709, 17.12], [4.931, 0.74, 18.063], [3.212, 10.278, 15.928], [2.455, 3.536, 15.581], [10.319, 6.581, 15.492], [8.389, 0.463, 21.565], [3.368, 5.842, 18.282], [10.087, 5.7, 18.044], [10.137, 8.201, 23.321], [1.321, 8.336, 19.168], [0.717, 9.379, 17.269], [8.39, 4.246, 22.952], [6.689, 2.183, 19.711], [10.137, 5.395, 23.381], [6.418, 5.794, 16.398], [1.389, 4.244, 22.958], [1.663, 5.104, 14.154], [6.637, 2.955, 23.323], [8.934, 7.345, 17.476], [1.389, 0.461, 21.564], [1.39, 5.71, 21.565], [3.137, 2.955, 23.328], [10.14, 6.829, 21.852], [4.88, 8.24, 21.369], [10.151, 9.557, 19.585], [4.887, 5.714, 21.564], [8.662, 4.089, 15.395], [6.23, 3.365, 14.255], [9.159, 5.581, 14.429], [9.889, 2.899, 16.172], [4.089, 7.321, 14.757], [1.492, 6.807, 17.563], [10.224, 6.947, 19.665], [4.732, 7.225, 17.701], [10.212, 4.261, 19.47], [1.086, 4.621, 12.398], [7.606, 6.44, 14.119], [6.528, 5.823, 18.273], [9.842, 0.806, 15.519], [6.763, 4.068, 15.824], [4.998, 9.016, 19.195], [11.111, 4.124, 16.996], [6.793, 0.541, 16.595], [1.15, 1.628, 17.65], [5.481, 7.365, 16.023], [2.561, 4.476, 19.358], [10.381, 7.106, 10.341], [8.864, 2.099, 17.527]]}, "run_times": ["melt and quench of 2 cells with the learned potential PET-MAD, 64 runs (164 atoms): 2,254 to 5,695 s each on 4 vCPUs (AMD EPYC, Intel Xeon).", "r²SCAN relaxation, 128 runs (164 atoms): 129 to 1,368 s each on 16 vCPUs (AMD EPYC, Intel Xeon).", "HSE06 single point, 4 runs (164 atoms): 398 to 776 s each on 16 vCPUs (AMD EPYC)."]}